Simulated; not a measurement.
{"formula": "MgPdAuGa", "space_group": "Pmmm", "property": "Bader charges", "method": {"name": "r²SCAN, with Bader's analysis of the density", "program": "our DFT code", "known_error": "In our tests on over 100 crystals, our DFT code's and VASP's mean charges of an element differed by 0.01 e in the median, and by about 0.3 e at most, in perchlorates, where our DFT code's match a calculation with all the electrons."}, "notes": ["A Bader charge is not an oxidation state: in a salt it's usually smaller, and in an alloy it also counts how the atoms share the space.", "Our own script averages the atoms' charges, and gives any maximum of the density on a bond between two like atoms of a non-metal or metalloid to those atoms.", "Electrons between the atoms, as in an electride, count as an atom's unless the density has a maximum there.", "The values leave out spin–orbit coupling."], "values": {"mean_charges_e": {"Mg": 1.63, "Pd": -0.84, "Au": -1.17, "Ga": 0.38}, "mean_basin_volumes_Å3": {"Mg": 5.3, "Pd": 20.5, "Au": 23.5, "Ga": 14.2}}, "structure": {"cell": {"a": 3.44, "b": 4.28, "c": 4.313}, "sites": [["Mg", "1a", 0, 0, 0], ["Pd", "1d", 0.5, 0, 0.5], ["Au", "1f", 0.5, 0.5, 0], ["Ga", "1g", 0, 0.5, 0.5]], "relaxed_in": "r²SCAN", "starting_structure": "a calculated one from the Alexandria database"}, "ground_state": {"method": "r²SCAN", "program": "our DFT code", "energy_above_hull_meV_per_atom": 99, "magnetic_order": "none"}, "run_times": {"this_property": ["Our DFT code, r²SCAN single point with Bader charges (4 atoms, 3,328 k-points): 42 s on 4 vCPUs (Intel Xeon)."]}}